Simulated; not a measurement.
{"formula": "AgSc5S8", "space_group": "F-43m", "property": "piezoelectric response", "method": {"name": "r²SCAN, from the Berry phases and stresses of strained cells, the Born charges and the vibrations at Γ, at 0 K", "program": "dft", "known_error": "In our tests of r²SCAN on three crystals like wurtzite, d₃₃ was 2 to 20% from the measured one, and a soft crystal's coefficients, or those whose electrons' and atoms' parts largely cancel, can be much further off."}, "notes": ["The coefficients are the independent ones of one domain, in Voigt's notation, with x along a and y in the plane of a and b. e is for a held strain, and d for a free crystal. Both change sign in the inverted crystal.", "The remaining notes are on the crystal's structure and ground state.", "r²SCAN puts Cu's and Ag's filled d levels too high, so such a compound's gap is typically 0.6 to 1.1 eV too narrow, and can close."], "caution": "Some of these results are doubtful; see the notes after them.", "structure": {"cell": {"a": 10.731}, "sites": [["Ag", "4a", 0, 0, 0], ["Sc", "4c", 0.25, 0.25, 0.25], ["Sc", "16e", 0.6299, 0.6299, 0.6299], ["S", "16e", 0.3828, 0.3828, 0.3828], ["S", "16e", 0.8654, 0.8654, 0.8654]], "relaxed_in": "r²SCAN", "starting_structure": "a calculated one from the Alexandria database"}, "values": {"largest_longitudinal_e_C_per_m2": 0.09, "largest_longitudinal_d_pC_per_N": 1.6, "largest_shear_d_pC_per_N": 2.7, "size_of_hydrostatic_d_pC_per_N": 0.0, "largest_longitudinal_g_mV_m_per_N": 12.8, "largest_thickness_coupling_k2_percent": 0.1, "largest_shear_thickness_coupling_k2_percent": 0.2, "largest_clamped_film_e31f_C_per_m2": 0.09, "largest_harvesting_figure_GPa": 0.07, "e_C_per_m2": {"e14": -0.08}, "d_pC_per_N": {"d14": -2.7}, "elastic_constants_GPa": {"C11": 97.5, "C12": 65.7, "C44": 30.0}}, "ground_state": {"method": "r²SCAN", "program": "dft", "energy_above_hull_meV_per_atom": 31, "magnetic_order": "none"}, "notes_on_the_results": {"notes": ["The longitudinal e is largest in size along [111], at −0.09 C/m². Of that, −0.15 comes from the electrons with the atoms held, and +0.06 from the atoms' shifts, to which the vibration at 328 cm⁻¹ (62% S and 38% Sc, by kinetic energy) gives +0.19.", "A plate's most nearly longitudinal thickness vibration has a coupling k² of up to 0.1%, with the plate's normal along [111]. Along it, the static permittivity with the cell held is 13.9, and the stiffness against stretching is 116 GPa. A shear thickness vibration's k² is up to 0.2%, with the normal along [110]. Its motion is along (x, y, z) = (0.00, 0.00, 1.00), with an e of 0.08 C/m² in size and a stiffness at zero field of 30.0 GPa. The static permittivity along that normal is 13.9.", "In a film that its substrate holds in the plane, the transverse coefficient e₃₁,f, which is the charge on its faces for a stretch in the plane, is up to 0.09 C/m² in size, with the film's normal along (x, y, z) = (0.56, 0.56, 0.61). With that normal, e₃₁,f is +0.09 C/m² for any stretch in the plane. Of the +0.09, +0.15 comes from the electrons with the atoms held, and −0.06 from the atoms' shifts, to which the vibration at 328 cm⁻¹ (62% S and 38% Sc, by kinetic energy) gives −0.18. The harvesting figure e₃₁,f²/ε is up to 0.07 GPa, with the normal along (x, y, z) = (0.56, 0.56, 0.61), where the film's relative permittivity is 13.9.", "In size, the largest longitudinal d is 1.6 pC/N, along [111]. The largest voltage coefficient g of a plate with electrodes on its faces, which is d over the free crystal's permittivity, both along its normal, is 12.8 mV m/N, along [111]. The largest shear coefficient of any cut is 2.7 pC/N in size, with the field along [001], and the shear in the plane normal to the field. The crystal isn't polar, so an equal pressure on all sides gives no polarisation.", "No total e here reaches 0.1 C/m², and two programs' values can differ by 0.02 C/m², so e and the figures that follow from it are rough."]}, "run_times": {"this_property": ["r²SCAN DFPT Γ-point phonons, permittivity and Born charges with their ground state (14 atoms, 4×4×4 k-mesh, further k-points of its own for the field's response): 29 s on 16 vCPUs (AMD EPYC).", "r²SCAN single point with Berry-phase polarisation, 3 runs (14 atoms, 5×5×5 k-mesh): 19 to 37 s each on 4 vCPUs (Intel Xeon), summing to 92 s.", "Together these used 14 vCPU-minutes."]}}